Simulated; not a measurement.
{"material": "amorphous Ti₇₄Al₂₆ oxide", "family": "amorphous high-κ oxides", "design": {"base": "Ti", "second": "Al", "second_percent": 26, "third": null, "third_percent": 0, "fourth": null, "fourth_percent": 0, "nitrogen": 0}, "nominal_atomic_percent": {"Al": 9.06, "O": 65.16, "Ti": 25.78}, "method": "One cell of this glass, which learned potentials quenched from the melt and DFT then relaxed. One cell's values scatter about the glass's. Springs kept the hot anions from pairing. So fast a quench leaves more disorder than a real glass has, and the composition may really crystallise or unmix. VASP then calculated the cells in r²SCAN+rVV10 at one k-point, without spin. A cell counts as relaxed if no force is over 0.15 eV/Å. A learned potential proposes how the ions follow a strain or a field, and directions in which it slides are pinned. That can leave one cell's modulus a fifth too high. The moduli are Voigt's averages, an upper bound. Neighbours are counted within 1.32 times the cation's usual distance to its three nearest anions, and their means are over the cations. The mean bond length averages each kind of bond's median. The formation energy is from the elements' crystals and molecules, whose runs had their own cutoff and k-meshes, with no correction. The electrons' responses are plain r²SCAN's. The spectrum is of independent electrons on a finer mesh, with the empty bands raised by HSE06's shift. Tauc's line is fitted where α is 30,000 to 200,000 per cm, and no gap is given where it ends well below the cells' lowest transitions. The index is at 633 nm, from ε∞ in a finite field, with that spectrum's dispersion.", "check_against_measurements": {"summary": "Against measurements on dense films and bulk glasses of oxides and oxynitrides, this method's mean error, and its root-mean-square error in a change, were: density 1% low and 5% (45 cases); Young's modulus 18% low and 21% (29 cases); index 1% high and 3% (34 cases); dielectric constant κ 3% low and 37% (76 cases); Tauc gap 13% low and 23% (31 cases, and 1 with no value). Over amorphous materials of all sorts, they were 1% high and 2% for 50 bond lengths, and 1% high and 13% for 53 coordination numbers. No formation energy or thermal conductivity was compared.", "properties": {"density": {"bar": "met", "least_change_taken_as_resolved": "12%"}, "Young's modulus": {"bar": "missed, with an error in a change of 21% (23% among films), against a bar of 11% and 64% for predicting no change", "least_change_taken_as_resolved": "26%"}, "refractive index": {"bar": "missed, with an error in a change of 4.1% among films, against a bar of 3.5% and 19% for predicting no change", "least_change_taken_as_resolved": "7%"}, "dielectric constant κ": {"bar": "missed, with an error in a change of 37% (45% among films), against a bar of 15% and 90% for predicting no change", "least_change_taken_as_resolved": "57%"}, "Tauc gap": {"bar": "missed, with an error in a change of 23%, against a bar of 9% and 39% for predicting no change", "least_change_taken_as_resolved": "26%"}, "mean bond length": {"bar": "missed, with an error in a change of 2.7% among films, against a bar of 2% and 22% for predicting no change", "least_change_taken_as_resolved": "4%"}, "mean coordination number": {"bar": "missed, with an error in a change of 13% (15% among films), against a bar of 10% and 69% for predicting no change", "least_change_taken_as_resolved": "17%"}}}, "atoms_in_the_cell": {"Al": 8, "O": 64, "Ti": 26}, "density_g_per_cm3": 3.751, "youngs_modulus_gpa": 129.892, "mean_coordination": 5.529, "mean_bond_length_angstrom": 1.924, "formation_energy_ev_per_atom": -3.272, "static_dielectric_constant": 23.522, "refractive_index": 2.267, "tauc_gap_ev": 4.101, "bulk_modulus_gpa": 109.785, "shear_modulus_gpa": 49.851, "electronic_dielectric_constant": 4.863, "hse06_gap_between_levels_at_gamma_ev": 4.224, "failures": [], "structure_from_the_learned_potential": {"cubic_cell_side_angstrom": 10.329, "positions_angstrom": {"Al": [[6.651, 7.972, 6.983], [3.0, 8.516, 1.242], [10.209, 7.346, 1.283], [0.443, 9.8, 9.91], [3.605, 5.1, 5.554], [9.375, 2.943, 5.004], [4.538, 6.092, 3.03], [4.029, 8.076, 5.634]], "O": [[1.233, 4.914, 0.423], [8.549, 6.115, 4.161], [0.179, 2.461, 9.188], [9.235, 8.429, 2.41], [8.506, 6.334, 8.896], [7.926, 3.325, 4.009], [6.697, 6.471, 6.087], [0.785, 5.152, 3.526], [9.171, 1.873, 6.417], [5.839, 7.81, 8.496], [3.291, 4.839, 2.606], [8.122, 8.828, 7.508], [4.179, 5.44, 7.186], [5.344, 2.898, 2.571], [6.712, 6.876, 0.866], [4.818, 1.033, 0.627], [2.028, 9.732, 0.282], [1.18, 0.0, 3.178], [0.414, 7.785, 4.424], [4.579, 0.931, 4.814], [2.821, 1.87, 9.867], [3.429, 6.292, 9.537], [6.254, 5.835, 3.28], [8.973, 6.087, 1.365], [9.516, 6.633, 6.688], [1.069, 7.623, 8.017], [5.908, 5.397, 9.441], [3.671, 9.363, 2.658], [6.855, 8.554, 3.041], [9.329, 2.872, 1.526], [1.893, 5.782, 6.012], [8.326, 9.746, 5.135], [3.152, 1.918, 3.056], [7.848, 1.232, 8.778], [1.651, 7.289, 1.443], [7.124, 4.101, 1.181], [2.657, 4.029, 8.311], [7.596, 4.082, 6.567], [7.406, 1.457, 0.971], [10.317, 9.823, 8.186], [5.245, 4.217, 5.04], [5.624, 8.856, 5.791], [3.2, 7.798, 7.146], [5.212, 0.217, 8.587], [7.095, 9.392, 0.405], [9.946, 8.234, 10.121], [2.802, 9.303, 5.27], [0.369, 2.521, 3.871], [9.972, 4.356, 5.855], [9.923, 0.654, 0.525], [6.699, 0.759, 3.274], [1.65, 2.703, 1.51], [9.13, 0.55, 3.009], [6.723, 1.268, 6.24], [0.54, 5.082, 8.347], [4.21, 8.827, 10.265], [4.153, 6.999, 1.588], [2.562, 0.05, 7.921], [0.372, 9.982, 5.803], [8.294, 3.798, 9.037], [3.994, 6.635, 4.614], [5.547, 2.986, 8.194], [3.841, 4.013, 0.281], [2.887, 3.583, 4.869]], "Ti": [[6.456, 0.067, 4.944], [7.695, 6.924, 2.637], [0.075, 6.069, 5.0], [8.935, 2.315, 10.103], [2.994, 0.102, 3.803], [10.068, 9.432, 4.05], [6.419, 0.49, 9.92], [4.505, 2.658, 4.22], [0.151, 1.518, 2.135], [4.529, 4.414, 8.707], [7.235, 2.765, 2.361], [2.253, 6.07, 7.789], [9.491, 7.769, 8.288], [1.617, 3.403, 9.683], [7.711, 9.892, 2.112], [1.773, 9.128, 7.002], [2.752, 5.683, 0.9], [3.6, 0.169, 9.458], [3.723, 2.392, 1.197], [7.589, 5.441, 0.04], [7.159, 2.573, 7.499], [9.294, 4.944, 7.598], [1.763, 3.703, 3.316], [5.209, 7.25, 10.001], [9.14, 0.096, 6.757], [7.006, 5.146, 5.014]]}}, "structure_relaxed_by_dft": {"cubic_cell_side_angstrom": 10.322, "positions_angstrom": {"Al": [[6.62, 7.971, 6.987], [2.987, 8.528, 1.256], [10.203, 7.286, 1.254], [0.401, 9.795, 9.897], [3.584, 5.116, 5.539], [9.419, 2.929, 5.024], [4.557, 6.076, 3.028], [4.016, 8.089, 5.615]], "O": [[1.208, 4.942, 0.469], [8.553, 6.096, 4.142], [0.053, 2.6, 9.362], [9.234, 8.366, 2.384], [8.437, 6.336, 8.857], [7.948, 3.274, 4.041], [6.684, 6.49, 6.068], [0.789, 5.145, 3.515], [9.217, 1.897, 6.46], [5.798, 7.778, 8.482], [3.317, 4.817, 2.607], [8.073, 8.842, 7.516], [4.14, 5.447, 7.178], [5.432, 2.964, 2.55], [6.672, 6.788, 0.864], [4.821, 1.055, 0.624], [2.001, 9.732, 0.278], [1.235, 0.006, 3.184], [0.464, 7.772, 4.412], [4.663, 1.009, 4.823], [2.799, 1.884, 9.866], [3.389, 6.316, 9.533], [6.276, 5.775, 3.235], [8.94, 6.04, 1.324], [9.476, 6.657, 6.656], [1.045, 7.669, 7.965], [5.853, 5.363, 9.438], [3.701, 9.385, 2.654], [6.839, 8.528, 3.011], [9.312, 2.794, 1.722], [1.881, 5.779, 6.002], [8.349, 9.68, 5.104], [3.206, 1.935, 3.033], [7.77, 1.318, 8.901], [1.65, 7.296, 1.459], [7.346, 3.775, 0.839], [2.6, 4.047, 8.327], [7.569, 4.071, 6.491], [7.422, 1.311, 1.066], [10.251, 9.845, 8.18], [5.228, 4.257, 5.028], [5.611, 8.857, 5.784], [3.183, 7.815, 7.126], [5.198, 0.208, 8.588], [7.108, 9.305, 0.39], [9.948, 8.198, 10.093], [2.825, 9.355, 5.271], [0.425, 2.48, 3.921], [9.984, 4.364, 5.857], [9.875, 0.655, 0.529], [6.775, 0.793, 3.317], [1.65, 2.704, 1.523], [9.177, 0.474, 3.013], [6.873, 1.111, 6.36], [0.52, 5.187, 8.351], [4.208, 8.839, 10.277], [4.135, 6.997, 1.598], [2.532, 0.075, 7.929], [0.361, 9.994, 5.788], [8.249, 3.811, 8.86], [3.992, 6.647, 4.597], [5.502, 2.995, 8.096], [3.828, 4.036, 0.273], [2.893, 3.586, 4.86]], "Ti": [[6.486, 0.06, 4.972], [7.706, 6.899, 2.604], [0.097, 6.077, 4.977], [8.734, 2.441, 10.224], [3.029, 0.14, 3.798], [10.093, 9.422, 4.063], [6.393, 0.427, 9.936], [4.538, 2.718, 4.189], [0.187, 1.452, 2.101], [4.475, 4.395, 8.667], [7.279, 2.651, 2.431], [2.232, 6.107, 7.786], [9.458, 7.776, 8.256], [1.566, 3.427, 9.731], [7.747, 9.838, 2.091], [1.754, 9.16, 6.974], [2.752, 5.688, 0.924], [3.576, 0.175, 9.453], [3.717, 2.417, 1.171], [7.559, 5.4, 10.281], [7.166, 2.618, 7.522], [9.295, 4.954, 7.558], [1.748, 3.672, 3.33], [5.18, 7.236, 9.998], [9.08, 0.115, 6.73], [7.016, 5.164, 5.0]]}}, "run_times": ["melt and quench on the learned potential PET-MAD-S 1.6 (with VASP's single points, to correct its pressure), 6 runs (98 to 103 atoms): 6,592 to 8,913 s each on 4 vCPUs (AMD EPYC, Intel Xeon).", "r²SCAN+rVV10 relaxation in VASP, 6 runs (98 to 103 atoms): 722 to 7,305 s each on 16 vCPUs (AMD EPYC, Intel Xeon).", "r²SCAN response to a field in VASP, 4 runs (98 to 103 atoms): 730 to 1,692 s each on 16 vCPUs (AMD EPYC).", "r²SCAN+rVV10 force constants in VASP, 4 runs (98 to 103 atoms): 522 to 2,544 s each on 16 vCPUs (AMD EPYC, Intel Xeon).", "r²SCAN+rVV10 elastic constants in VASP, 6 runs (98 to 103 atoms): 2,215 to 3,541 s each on 16 vCPUs (AMD EPYC).", "HSE06 levels in VASP, 4 runs (98 to 103 atoms): 117 to 280 s each on 16 vCPUs (AMD EPYC).", "r²SCAN optical spectrum in VASP, 4 runs (98 to 103 atoms): 497 to 836 s each on 16 vCPUs (AMD EPYC)."]}